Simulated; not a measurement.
{"formula": "Sr3Pt2Ga3", "space_group": "Cmcm", "property": "relaxed structure and formation energy", "method": {"name": "r²SCAN", "program": "our DFT code", "known_error": "On alloys and other crystals with few anions or none in our tests, it missed measured formation enthalpies by 0.05 eV per atom and volumes by 1.5% on average. Its competing phases and elements may have used any of our builds. Put on one zero, their energies agreed within 0.13 meV per atom in nine of ten, but about one magnetic run in fifty ended in another state."}, "notes": ["A learned potential took the relaxation's first steps, and DFT finished it. No distortion of lower symmetry was looked for, except any that an order of spins or orbitals brings, so the crystal may be unstable against one.", "The values with spin–orbit coupling rest on a further run, with no atom moved. All the others leave it out. In our tests on six compounds, our DFT code and VASP differed by 0.01 eV per atom on average in the coupling's effect on the formation energy.", "The hull is built from a list of measured and predicted phases of these elements, in the same method. Most of those were relaxed by a learned potential and then loosely by DFT, which in a few left the potential's cell as it was.", "In our tests the cohesive energies of 22 transition metals missed by 0.4 eV per atom on average, and a compound carries its elements' errors in proportion.", "The states at the Fermi level are averaged over about 0.1 eV.", "A label such as Sr1 counts that element's sites, in the structure's order.", "The formation energy is relative to fcc Sr (ferromagnetic in r²SCAN, unlike the real metal; the moments lower that metal by about 8 meV per Sr atom), fcc Pt and α-Ga.", "Our list of phases has no other structure of this formula, so none was compared."], "structure": {"cell": {"a": 4.36, "b": 11.452, "c": 15.899}, "sites": [["Sr", "4c", 0, 0.1441, 0.25], ["Sr", "8f", 0, 0.4402, 0.1059], ["Pt", "8f", 0, 0.2725, 0.6088], ["Ga", "4c", 0, 0.844, 0.25], ["Ga", "8f", 0, 0.1676, 0.0381]], "relaxed_in": "r²SCAN", "before_relaxation": {"source": "a calculated one from the Alexandria database", "space_group": "Cmcm", "cell": {"a": 4.383, "b": 11.469, "c": 16.071}, "sites": [["Sr", "4c", 0, 0.1457, 0.25], ["Sr", "8f", 0, 0.4399, 0.1062], ["Pt", "8f", 0, 0.2725, 0.6091], ["Ga", "4c", 0, 0.8471, 0.25], ["Ga", "8f", 0, 0.164, 0.0372]]}}, "values": {"formation_energy_eV_per_atom": -0.793, "energy_above_hull_meV_per_atom": 27, "cohesive_energy_eV_per_atom": 3.95, "band_gap_eV": 0.0, "states_at_fermi_level_per_eV_per_atom": 0.51, "unenhanced_sommerfeld_coefficient_mJ_per_K2_per_mol_of_atoms": 1.2, "density_g_per_cm3": 7.21, "volume_Å3_per_atom": 24.81, "magnetic_order": "none", "formation_energy_with_spin_orbit_eV_per_atom": -0.779, "band_gap_with_spin_orbit_eV": 0.0, "states_at_fermi_level_with_spin_orbit_per_eV_per_atom": 0.54, "dimensions_of_bonding": 3, "is_polar": false, "nearest_neighbours_Å": {"Pt–Ga": 2.55, "Sr–Ga": 3.16, "Sr–Pt": 3.27}, "neighbours": {"Sr1": "5 Ga (2 at 3.16, 2 at 3.38 and 1 at 3.44 Å), 4 Pt at 3.27 Å and 4 Sr at 3.93 Å", "Sr2": "3 Pt (2 at 3.27 and 1 at 3.29 Å), 7 Ga at 3.30 to 3.56 Å and 3 Sr (1 at 3.64 and 2 at 3.93 Å) [1 more Pt at 3.92 Å]", "Pt": "4 Ga (2 at 2.55, 1 at 2.61 and 1 at 2.63 Å) and 5 Sr (4 at 3.27 and 1 at 3.29 Å)", "Ga1": "2 Pt at 2.61 Å (119° apart) and 7 Sr (2 at 3.16, 4 at 3.35 and 1 at 3.44 Å)", "Ga2": "3 Pt (2 at 2.55 and 1 at 2.63 Å), 2 Ga at 3.13 Å and 6 Sr at 3.30 to 3.56 Å"}, "lowest_mixture_of_other_formulas": [{"formula": "Sr3Pt2Ga2", "space_group": "Pbcm", "share_of_atoms": 0.438, "formation_energy_eV_per_atom": -0.828, "structure_is_by_analogy": true}, {"formula": "SrPtGa", "space_group": "P2_13", "share_of_atoms": 0.375, "formation_energy_eV_per_atom": -0.92, "structure_is_from": "Alexandria"}, {"formula": "SrGa2", "space_group": "P6/mmm", "share_of_atoms": 0.188, "formation_energy_eV_per_atom": -0.602, "structure_is_from": "the Materials Project"}], "energy_above_that_mixture_meV_per_atom": 27}, "notes_on_the_results": {"notes": ["The relaxed crystal is itself among the listed phases, one from Alexandria.", "No moments survive from a start with parallel spins."]}, "run_times": {"relaxation_and_ground_state": ["The learned potential PET-MAD, first guess at the structure, which DFT may not use (16 atoms): 11 s on 4 vCPUs (AMD EPYC).", "Our DFT code, r²SCAN single point, 2 runs (16 atoms): 21 s (96 k-points, light settings) and 37 s (24 k-points, spin-polarised) on 4 vCPUs (AMD EPYC).", "Our DFT code, r²SCAN single point, 2 runs (16 atoms): 12 s (96 k-points, spin-polarised, light settings) and 16 s (288 k-points) on 16 vCPUs (AMD EPYC).", "Our DFT code, r²SCAN relaxation (16 atoms, 120 k-points, 6 steps): 20 s on 16 vCPUs (AMD EPYC).", "Our DFT code, r²SCAN single point with band energies (16 atoms, 120 k-points, bands at 130 k-points): 25 s on 16 vCPUs (AMD EPYC).", "Our DFT code, r²SCAN single point with density of states (16 atoms, 54 k-points, 432-point k-mesh for the density of states): 20 s on 16 vCPUs (AMD EPYC).", "Our DFT code, r²SCAN+SOC single point with density of states (16 atoms, 54 k-points, 432-point k-mesh for the density of states): 77 s on 16 vCPUs (AMD EPYC).", "Together these used 50 vCPU-minutes."]}}